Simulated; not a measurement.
{"formula": "Cs5As2Cl2", "space_group": "Cmce", "property": "Bader charges", "method": {"name": "r²SCAN+rVV10, with Bader's analysis of the density", "program": "our DFT code", "known_error": "In our tests on over 100 crystals, our DFT code's and VASP's mean charges of an element differed by 0.01 e in the median, and by about 0.3 e at most, in perchlorates, where our DFT code's match a calculation with all the electrons."}, "notes": ["A Bader charge is not an oxidation state: in a salt it's usually smaller, and in an alloy it also counts how the atoms share the space.", "Our own script averages the atoms' charges, and gives any maximum of the density on a bond between two like atoms of a non-metal or metalloid to those atoms.", "The remaining notes are on the crystal's structure and ground state.", "r²SCAN+rVV10 can choose the wrong magnetic order, or give one to a crystal that really has none."], "caution": "The crystal's structure or ground state is in some doubt; see the notes after the results.", "values": {"mean_charges_e": {"Cs": 0.75, "As": -1.03, "Cl": -0.86}, "mean_basin_volumes_Å3": {"Cs": 39.8, "As": 42.6, "Cl": 38.6}}, "structure": {"cell": {"a": 18.199, "b": 8.901, "c": 8.928}, "sites": [["Cs", "4a", 0, 0, 0], ["Cs", "16g", 0.1446, 0.1755, 0.3266], ["As", "8f", 0, 0.095, 0.595], ["Cl", "8d", 0.2027, 0, 0]], "relaxed_in": "r²SCAN+rVV10", "starting_structure": "a calculated one from the Alexandria database"}, "ground_state": {"method": "r²SCAN+rVV10", "program": "our DFT code", "energy_above_hull_meV_per_atom": 16, "magnetic_order": "antiferromagnetic"}, "notes_on_the_results": {"notes": ["The remaining notes are on the crystal's structure and ground state.", "In r²SCAN+rVV10, a gap as narrow as this crystal's is often half the real one, or less."]}, "run_times": {"this_property": ["Our DFT code, r²SCAN+rVV10 single point with Bader charges (36 atoms, 72 k-points, spin-polarised): 5.8 min on 16 vCPUs (Intel Xeon)."]}}